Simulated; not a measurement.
{"formula": "Zr0.233Y0.767Si", "space_group": "Cmcm", "property": "random alloy", "of": {"alloy": "Zr1-xYxSi", "x": 0.767}, "method": {"name": "r²SCAN on a special quasirandom cell of 60 atoms, at 0 K and without the entropy of mixing", "program": "The DFT code, and icet 4.0 for the arrangement", "known_error": "We have no test on such alloys, and in our tests on eight alloys of two metals, the mixing energy missed the measured or fitted one by 17 meV per atom on average, and by 48 in Cu–Au."}, "notes": ["Neither end member was found to have moments, and the cell was calculated without spin.", "Our list of phases has no other structure of this formula, so none was compared."], "values": {"mixing_energy_meV_per_atom": 38.1, "interaction_parameter_eV_per_shared_site": 0.426, "formation_energy_eV_per_atom": -0.881, "density_g_per_cm3": 4.72, "volume_Å3_per_atom": 20.68, "volume_above_vegards_law_percent": -0.3}, "structure": {"cell": {"a": 4.157, "b": 10.403, "c": 3.825}, "sites": [[{"Zr": 0.233, "Y": 0.767}, "4c", 0, 0.1405, 0.25], ["Si", "4c", 0, 0.4227, 0.25]], "relaxed_in": "r²SCAN", "starting_structure": "one between the relaxed ZrSi and YSi, both begun in the structure of ZrSi, which is a measured one from the Crystallography Open Database"}, "ground_state": {"method": "r²SCAN", "program": "dft", "energy_above_hull_meV_per_atom": 38}, "notes_on_the_results": {"notes": ["The mixing energy takes the end members on the cell's own k-points, and would be 38.4 meV per atom with them on their usual meshes. In our tests on small cells of metals, the k-points left errors of up to 4 meV per atom in the mixing energy.", "The structure is the supercell's average, in ZrSi's symmetry, and the atoms lie up to 0.15 Å from its sites. A learned potential took the relaxation's first steps, and DFT finished it.", "The formation energy is relative to hcp Y (ferromagnetic in r²SCAN, unlike the real metal; the moments lower it by about 40 meV per atom), ω-Zr (lower in r²SCAN than its usual form) and diamond Si."]}, "run_times": {"this_property": ["r²SCAN single point, 16 runs: from 4 s (4 atoms, 480 k-points, light settings) to 21 s (4 atoms, 1,200 k-points) on 4 vCPUs (AMD EPYC), summing to 2.6 min.", "r²SCAN single point, 4 runs: from 8 s (8 atoms, 256 k-points, spin-polarised, light settings) to 2.1 min (60 atoms, 80 k-points) on 16 vCPUs (AMD EPYC), summing to 2.7 min.", "r²SCAN relaxation, 5 runs (4 atoms): from 6 s (160 k-points, 3 steps) to 27 s (200 k-points, spin-polarised, 6 steps) on 4 vCPUs, summing to 73 s.", "r²SCAN relaxation, 3 runs: from 12 s (4 atoms, 2,496 k-points, 5 steps) to 2.0 min (60 atoms, 36 k-points, 5 steps) on 16 vCPUs (AMD EPYC), summing to 2.4 min.", "r²SCAN single point with band energies, 2 runs (4 atoms): 12 s (672 k-points, bands at 491 k-points) and 12 s (480 k-points, bands at 401 k-points) on 4 vCPUs (AMD EPYC).", "The learned potential PET-MAD, first guess at the structure, which DFT may not use (4 atoms): 9 s on 4 vCPUs (Intel Xeon).", "The learned potential PET-MAD, relaxations of the shaken end members, with the choice of their supercell (60 atoms): 18 s on 4 vCPUs (Intel Xeon).", "icet and the learned potential PET-MAD, search for a special quasirandom structure, and its relaxation to start DFT from (60 atoms): 22 s on 4 vCPUs (Intel Xeon).", "Together these used 1.7 vCPU-hours.", "Its runs, timed or not, include those on its pure end members."]}}